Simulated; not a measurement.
{"formula": "CeMg3", "space_group": "Fm-3m", "property": "plasma frequency and Fermi velocity", "method": {"name": "r²SCAN", "program": "The DFT code and BoltzTraP2 26.3.1", "known_error": "In our tests on 28 metals, its plasma frequencies missed the measured ones by 13% in the median and were mostly too high, most of all in the magnets Fe and FeSn, at 1.7 and 2.6 times the measured."}, "notes": ["BoltzTraP2 interpolated the bands from 252 irreducible k-points. The sums over the Fermi surface are at 300 K, without spin–orbit coupling, averaged over magnetic domains. The plasma frequency is Drude's, unscreened. All electrons are taken to have one mean free path λ, which isn't calculated. Correlations that make electrons heavier are left out.", "These are the figures of the magnetic order that is given, and can change much with that order.", "Where Ce's 4f states lie at the Fermi level, their correlation can make the real velocity and plasma frequency far lower.", "The remaining notes are on the crystal's structure and ground state.", "r²SCAN leaves the 4f electron of trivalent Ce at the Fermi level, which can make an insulator a metal. A partly filled 4f shell has several states in r²SCAN, and a calculation can end in one that is up to 0.1 eV per atom above the lowest.", "r²SCAN can give a metal moments that are too large, or that the real one lacks, and can choose the wrong order."], "caution": "The crystal's structure or ground state is in some doubt; see the notes after the results.", "values": {"plasma_frequency_eV": 3.47, "rms_fermi_velocity_1e5_m_per_s": 4.72, "resistivity_times_mean_free_path_1e-16_ohm_m2": 19.7}, "structure": {"cell": {"a": 7.428}, "sites": [["Ce", "4a", 0, 0, 0], ["Mg", "4b", 0.5, 0.5, 0.5], ["Mg", "8c", 0.25, 0.25, 0.25]], "relaxed_in": "r²SCAN", "starting_structure": "a measured one from the Crystallography Open Database"}, "ground_state": {"method": "r²SCAN", "program": "dft", "energy_above_hull_meV_per_atom": 0, "magnetic_order": "antiferromagnetic", "kind_of_order_is_decided_in_this_method": false}, "notes_on_the_results": {"notes": ["On their own k-mesh, these sums have 0.53 states per eV and atom at the Fermi level.", "The remaining notes are on the crystal's structure and ground state.", "Learned potentials relaxed some other structures of this formula and put them higher, and DFT didn't calculate them, so one may still be lower.", "The magnetic order is undecided, since the states that were compared may fill their orbitals differently."]}, "run_times": {"this_property": ["r²SCAN single point with band energies, 5 runs (8 atoms, 490 k-points, spin-polarised): from 27 s (bands at 50 k-points) to 39 s (bands at 320 k-points) on 16 vCPUs (AMD EPYC), summing to 2.7 min.", "BoltzTraP2, band interpolation and Boltzmann transport, 3 runs (8 atoms, 12 bands): from 5 s (50 irreducible k-points) to 6 s (252 irreducible k-points) on 4 vCPUs (AMD EPYC), summing to 17 s.", "Together these used 45 vCPU-minutes."]}}